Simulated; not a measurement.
{"material": "amorphous Al₀.₇Zr₀.₃O₁.₄₁N₀.₁₆ on GaN", "family": "amorphous insulators on GaN and silicon carbide", "design": {"channel": "GaN", "host": "Al", "guest": "Zr", "share": 0.3, "nitrogen": 0.1}, "what": "one periodic stack of amorphous Al₀.₇Zr₀.₃O₁.₄₁N₀.₁₆ and GaN(0001), with two interfaces", "formula": "Al32Ga120Zr14H18N128O73", "method": "Quenched from the melt with the learned potential PET-MAD, and partly relaxed in r²SCAN with the channel's inner planes held. The barriers use this stack's line-up, HSE06 edges for the channel, and dielectric-dependent PBE0 edges for the vibrating glass. The channel is two mirrored halves, whose backs are capped with hydrogen and face each other across a gap.", "check_against_measurements": {"summary": "Barriers for holes were compared with 18 photoemission values from three groups, mostly of simple oxides on GaN. A change of insulator within one group's values was 0.63 eV off, against 1.03 eV for predicting no change, but among the metal oxides alone it was hardly better than predicting no change. Barriers for electrons failed the same check (1.6 eV off, no better than no change), and oxynitrides, the interface's own dipole and the other properties are unchecked.", "properties": {"barrier for holes": {"bar": "missed, with an error in a change of 0.63 eV, where 0.5 was allowed and predicting no change gives 1.03", "least_change_taken_as_resolved": "0.65 eV"}}, "failed": {"barrier for electrons": "an error in a change of 1.63 eV, against a bar of 0.50 and 1.60 for predicting no change"}}, "known_limit": "Against 12 measured cases on GaN and SiC, ten of this method's conduction edges were within about 0.8 eV, as often high as low. MgO's was about 3 eV too low, and that of an oxide of Al and Ti 1.5 eV too high. So a change in the barrier for electrons between insulators was no better than predicting none.", "caveats": ["By our own rule, a cell is partly crystallised if its cations' strongest Bragg peak is over half a perfect crystal's. Glassy ones have 0.15 to 0.4 of it, and some lie between.", "The hybrid's gaps of these glasses can miss those of real films by about 2 eV either way. Silica's is 9.9 eV against a measured 8.9 (Afanas'ev and Stesmans, 2000), and MgO's barriers on GaN are 2.3 eV for holes and 0.1 for electrons, against a measured 1.2 and 2.8 (Supardan and colleagues, 2019)."], "against_photoemission": "This very pair wasn't compared. In the check's Al₂O₃ on GaN, the insulator's conduction edge over the channel's valence edge is 0.13 eV above the median of 3 series of measurements (whose values span 0.8 eV), and the barrier for holes is within 0.1 eV of the median of 2 series of measurements (whose values span 0.8 eV). Nitrogen moves the valence edge, and this design may miss by another amount.", "quench_ps": 13.8, "partly_crystallised": false, "strongest_bragg_peak_of_the_cations": 0.268, "barriers_ev": {"electrons": 2.293, "holes": 0.569}, "r2scan_gap_at_one_k_point_ev": 1.284, "largest_force_left_ev_angstrom": 0.048, "structure_from_learned_potential": {"lattice_angstrom": [[9.567, 5.524, 0.0], [-9.567, 5.524, 0.0], [0.0, 0.0, 45.924]], "sites_fractional": [["Ga", 0.005, 0.5026, 0.6107], ["Ga", 0.1698, 0.835, 0.6091], ["Ga", 0.9972, 0.9955, 0.6126], ["Ga", 0.1627, 0.328, 0.613], ["Ga", 0.3402, 0.666, 0.6088], ["Ga", 0.3358, 0.1647, 0.6137], ["Ga", 0.5044, 0.5021, 0.6129], ["Ga", 0.6668, 0.8391, 0.6095], ["Ga", 0.5009, 0.0013, 0.6088], ["Ga", 0.6691, 0.3339, 0.6077], ["Ga", 0.8326, 0.6655, 0.6097], ["Ga", 0.8352, 0.1686, 0.6089], ["N", 0.172, 0.668, 0.5965], ["N", 0.3346, 0.0025, 0.5963], ["N", 0.1672, 0.162, 0.5991], ["N", 0.333, 0.4936, 0.5983], ["N", 0.5002, 0.8351, 0.5951], ["N", 0.4977, 0.3336, 0.5976], ["N", 0.6669, 0.6698, 0.5968], ["N", 0.8369, 0.0009, 0.5965], ["N", 0.6693, 0.1679, 0.5951], ["N", 0.8384, 0.5019, 0.5965], ["N", 0.0006, 0.8323, 0.5971], ["N", 0.0023, 0.3357, 0.5968], ["Ga", 0.1673, 0.6668, 0.5541], ["Ga", 0.3337, 0.0012, 0.5542], ["Ga", 0.1671, 0.1658, 0.5557], ["Ga", 0.3332, 0.4981, 0.555], ["Ga", 0.5, 0.8337, 0.5534], ["Ga", 0.4983, 0.3331, 0.5548], ["Ga", 0.6661, 0.6667, 0.5544], ["Ga", 0.8342, 0.9998, 0.5542], ["Ga", 0.6672, 0.1667, 0.5534], ["Ga", 0.8346, 0.5006, 0.554], ["Ga", 1.0, 0.8337, 0.5544], ["Ga", 0.0008, 0.334, 0.5544], ["N", 0.0, 0.5, 0.5405], ["N", 0.1667, 0.8333, 0.5405], ["N", 0.0, 0.0, 0.5405], ["N", 0.1667, 0.3333, 0.5405], ["N", 0.3333, 0.6667, 0.5405], ["N", 0.3333, 0.1667, 0.5405], ["N", 0.5, 0.5, 0.5405], ["N", 0.6667, 0.8333, 0.5405], ["N", 0.5, 0.0, 0.5405], ["N", 0.6667, 0.3333, 0.5405], ["N", 0.8333, 0.6667, 0.5405], ["N", 0.8333, 0.1667, 0.5405], ["Ga", 0.0, 0.5, 0.4978], ["Ga", 0.1667, 0.8333, 0.4978], ["Ga", 0.0, 0.0, 0.4978], ["Ga", 0.1667, 0.3333, 0.4978], ["Ga", 0.3333, 0.6667, 0.4978], ["Ga", 0.3333, 0.1667, 0.4978], ["Ga", 0.5, 0.5, 0.4978], ["Ga", 0.6667, 0.8333, 0.4978], ["Ga", 0.5, 0.0, 0.4978], ["Ga", 0.6667, 0.3333, 0.4978], ["Ga", 0.8333, 0.6667, 0.4978], ["Ga", 0.8333, 0.1667, 0.4978], ["N", 0.1667, 0.6667, 0.4839], ["N", 0.3333, 1.0, 0.4839], ["N", 0.1667, 0.1667, 0.4839], ["N", 0.3333, 0.5, 0.4839], ["N", 0.5, 0.8333, 0.4839], ["N", 0.5, 0.3333, 0.4839], ["N", 0.6667, 0.6667, 0.4839], ["N", 0.8333, 1.0, 0.4839], ["N", 0.6667, 0.1667, 0.4839], ["N", 0.8333, 0.5, 0.4839], ["N", 0.0, 0.8333, 0.4839], ["N", 1.0, 0.3333, 0.4839], ["Ga", 0.1667, 0.6667, 0.4413], ["Ga", 0.3333, 1.0, 0.4413], ["Ga", 0.1667, 0.1667, 0.4413], ["Ga", 0.3333, 0.5, 0.4413], ["Ga", 0.5, 0.8333, 0.4413], ["Ga", 0.5, 0.3333, 0.4413], ["Ga", 0.6667, 0.6667, 0.4413], ["Ga", 0.8333, 1.0, 0.4413], ["Ga", 0.6667, 0.1667, 0.4413], ["Ga", 0.8333, 0.5, 0.4413], ["Ga", 0.0, 0.8333, 0.4413], ["Ga", 1.0, 0.3333, 0.4413], ["N", 0.0, 0.5, 0.4274], ["N", 0.1667, 0.8333, 0.4274], ["N", 0.0, 0.0, 0.4274], ["N", 0.1667, 0.3333, 0.4274], ["N", 0.3333, 0.6667, 0.4274], ["N", 0.3333, 0.1667, 0.4274], ["N", 0.5, 0.5, 0.4274], ["N", 0.6667, 0.8333, 0.4274], ["N", 0.5, 0.0, 0.4274], ["N", 0.6667, 0.3333, 0.4274], ["N", 0.8333, 0.6667, 0.4274], ["N", 0.8333, 0.1667, 0.4274], ["Ga", 0.0, 0.5, 0.3847], ["Ga", 0.1667, 0.8333, 0.3847], ["Ga", 0.0, 0.0, 0.3847], ["Ga", 0.1667, 0.3333, 0.3847], ["Ga", 0.3333, 0.6667, 0.3847], ["Ga", 0.3333, 0.1667, 0.3847], ["Ga", 0.5, 0.5, 0.3847], ["Ga", 0.6667, 0.8333, 0.3847], ["Ga", 0.5, 0.0, 0.3847], ["Ga", 0.6667, 0.3333, 0.3847], ["Ga", 0.8333, 0.6667, 0.3847], ["Ga", 0.8333, 0.1667, 0.3847], ["N", 0.1667, 0.6667, 0.3708], ["N", 0.3333, 1.0, 0.3708], ["N", 0.1667, 0.1667, 0.3708], ["N", 0.3333, 0.5, 0.3708], ["N", 0.5, 0.8333, 0.3708], ["N", 0.5, 0.3333, 0.3708], ["N", 0.6667, 0.6667, 0.3708], ["N", 0.8333, 1.0, 0.3708], ["N", 0.6667, 0.1667, 0.3708], ["N", 0.8333, 0.5, 0.3708], ["N", 0.0, 0.8333, 0.3708], ["N", 1.0, 0.3333, 0.3708], ["H", 0.3333, 1.0, 0.3486], ["H", 0.1667, 0.1667, 0.3486], ["H", 0.3333, 0.5, 0.3486], ["H", 0.5, 0.8333, 0.3486], ["H", 0.6667, 0.6667, 0.3486], ["H", 0.6667, 0.1667, 0.3486], ["H", 0.8333, 0.5, 0.3486], ["H", 0.0, 0.8333, 0.3486], ["H", 1.0, 0.3333, 0.3486], ["Ga", 0.0012, 0.5011, 0.0023], ["Ga", 0.1624, 0.8361, 0.0029], ["Ga", 0.9973, 0.0054, 0.9984], ["Ga", 0.1717, 0.3417, 0.9982], ["Ga", 0.3347, 0.6742, 0.0018], ["Ga", 0.3364, 0.1699, 0.9995], ["Ga", 0.5005, 0.5053, 0.0004], ["Ga", 0.6697, 0.8379, 0.0005], ["Ga", 0.499, 0.002, 0.9993], ["Ga", 0.6629, 0.3305, 0.9996], ["Ga", 0.8342, 0.6662, 0.0013], ["Ga", 0.8325, 0.1707, 0.0018], ["N", 0.1645, 0.6693, 0.0154], ["N", 0.3328, 0.0027, 0.0146], ["N", 0.1678, 0.1715, 0.0118], ["N", 0.3349, 0.506, 0.0142], ["N", 0.5037, 0.8379, 0.0138], ["N", 0.4988, 0.3379, 0.0137], ["N", 0.6677, 0.6698, 0.014], ["N", 0.8342, 0.0043, 0.0141], ["N", 0.6642, 0.1634, 0.0154], ["N", 0.8327, 0.4989, 0.0144], ["N", 0.9957, 0.8388, 0.0142], ["N", 0.0038, 0.3348, 0.0142], ["Ga", 0.1663, 0.6668, 0.0574], ["Ga", 0.3342, 0.001, 0.0567], ["Ga", 0.167, 0.1674, 0.0555], ["Ga", 0.3335, 0.5003, 0.0566], ["Ga", 0.501, 0.8348, 0.0565], ["Ga", 0.5001, 0.3338, 0.0563], ["Ga", 0.6666, 0.6669, 0.0566], ["Ga", 0.8339, 0.0005, 0.0566], ["Ga", 0.666, 0.1658, 0.057], ["Ga", 0.8327, 0.4992, 0.0568], ["Ga", 0.9992, 0.8344, 0.0568], ["Ga", 0.0011, 0.3333, 0.0568], ["N", 0.0, 0.5, 0.0705], ["N", 0.1667, 0.8333, 0.0705], ["N", 0.0, 0.0, 0.0705], ["N", 0.1667, 0.3333, 0.0705], ["N", 0.3333, 0.6667, 0.0705], ["N", 0.3333, 0.1667, 0.0705], ["N", 0.5, 0.5, 0.0705], ["N", 0.6667, 0.8333, 0.0705], ["N", 0.5, 0.0, 0.0705], ["N", 0.6667, 0.3333, 0.0705], ["N", 0.8333, 0.6667, 0.0705], ["N", 0.8333, 0.1667, 0.0705], ["Ga", 0.0, 0.5, 0.1131], ["Ga", 0.1667, 0.8333, 0.1131], ["Ga", 0.0, 0.0, 0.1131], ["Ga", 0.1667, 0.3333, 0.1131], ["Ga", 0.3333, 0.6667, 0.1131], ["Ga", 0.3333, 0.1667, 0.1131], ["Ga", 0.5, 0.5, 0.1131], ["Ga", 0.6667, 0.8333, 0.1131], ["Ga", 0.5, 0.0, 0.1131], ["Ga", 0.6667, 0.3333, 0.1131], ["Ga", 0.8333, 0.6667, 0.1131], ["Ga", 0.8333, 0.1667, 0.1131], ["N", 0.1667, 0.6667, 0.127], ["N", 0.3333, 1.0, 0.127], ["N", 0.1667, 0.1667, 0.127], ["N", 0.3333, 0.5, 0.127], ["N", 0.5, 0.8333, 0.127], ["N", 0.5, 0.3333, 0.127], ["N", 0.6667, 0.6667, 0.127], ["N", 0.8333, 1.0, 0.127], ["N", 0.6667, 0.1667, 0.127], ["N", 0.8333, 0.5, 0.127], ["N", 0.0, 0.8333, 0.127], ["N", 1.0, 0.3333, 0.127], ["Ga", 0.1667, 0.6667, 0.1697], ["Ga", 0.3333, 1.0, 0.1697], ["Ga", 0.1667, 0.1667, 0.1697], ["Ga", 0.3333, 0.5, 0.1697], ["Ga", 0.5, 0.8333, 0.1697], ["Ga", 0.5, 0.3333, 0.1697], ["Ga", 0.6667, 0.6667, 0.1697], ["Ga", 0.8333, 1.0, 0.1697], ["Ga", 0.6667, 0.1667, 0.1697], ["Ga", 0.8333, 0.5, 0.1697], ["Ga", 0.0, 0.8333, 0.1697], ["Ga", 1.0, 0.3333, 0.1697], ["N", 0.0, 0.5, 0.1836], ["N", 0.1667, 0.8333, 0.1836], ["N", 0.0, 0.0, 0.1836], ["N", 0.1667, 0.3333, 0.1836], ["N", 0.3333, 0.6667, 0.1836], ["N", 0.3333, 0.1667, 0.1836], ["N", 0.5, 0.5, 0.1836], ["N", 0.6667, 0.8333, 0.1836], ["N", 0.5, 0.0, 0.1836], ["N", 0.6667, 0.3333, 0.1836], ["N", 0.8333, 0.6667, 0.1836], ["N", 0.8333, 0.1667, 0.1836], ["Ga", 0.0, 0.5, 0.2262], ["Ga", 0.1667, 0.8333, 0.2262], ["Ga", 0.0, 0.0, 0.2262], ["Ga", 0.1667, 0.3333, 0.2262], ["Ga", 0.3333, 0.6667, 0.2262], ["Ga", 0.3333, 0.1667, 0.2262], ["Ga", 0.5, 0.5, 0.2262], ["Ga", 0.6667, 0.8333, 0.2262], ["Ga", 0.5, 0.0, 0.2262], ["Ga", 0.6667, 0.3333, 0.2262], ["Ga", 0.8333, 0.6667, 0.2262], ["Ga", 0.8333, 0.1667, 0.2262], ["N", 0.1667, 0.6667, 0.2402], ["N", 0.3333, 1.0, 0.2402], ["N", 0.1667, 0.1667, 0.2402], ["N", 0.3333, 0.5, 0.2402], ["N", 0.5, 0.8333, 0.2402], ["N", 0.5, 0.3333, 0.2402], ["N", 0.6667, 0.6667, 0.2402], ["N", 0.8333, 1.0, 0.2402], ["N", 0.6667, 0.1667, 0.2402], ["N", 0.8333, 0.5, 0.2402], ["N", 0.0, 0.8333, 0.2402], ["N", 1.0, 0.3333, 0.2402], ["H", 0.3333, 1.0, 0.2624], ["H", 0.1667, 0.1667, 0.2624], ["H", 0.3333, 0.5, 0.2624], ["H", 0.5, 0.8333, 0.2624], ["H", 0.6667, 0.6667, 0.2624], ["H", 0.6667, 0.1667, 0.2624], ["H", 0.8333, 0.5, 0.2624], ["H", 0.0, 0.8333, 0.2624], ["H", 1.0, 0.3333, 0.2624], ["Al", 0.2123, 0.6929, 0.6613], ["O", 0.4845, 0.7328, 0.7018], ["Zr", 0.1635, 0.0135, 0.9345], ["O", 0.6149, 0.7197, 0.8031], ["Zr", 0.1715, 0.972, 0.6811], ["O", 0.1318, 0.0666, 0.8953], ["O", 0.7674, 0.0413, 0.9093], ["O", 0.5026, 0.1797, 0.7974], ["O", 0.5266, 0.6093, 0.8594], ["O", 0.1347, 0.4524, 0.7986], ["O", 0.144, 0.8321, 0.9628], ["O", 0.2876, 0.9265, 0.7035], ["Al", 0.2043, 0.8487, 0.7793], ["O", 0.2991, 0.5387, 0.9141], ["O", 0.3665, 0.2177, 0.7417], ["Al", 0.8272, 0.0193, 0.9433], ["Zr", 0.3581, 0.5515, 0.7279], ["Al", 0.8226, 0.3231, 0.9478], ["O", 0.6564, 0.412, 0.7474], ["Al", 0.6847, 0.6291, 0.8747], ["O", 0.1646, 0.6458, 0.6981], ["O", 0.7942, 0.7152, 0.7626], ["O", 0.8388, 0.309, 0.8656], ["O", 0.2488, 0.6374, 0.7497], ["O", 0.3986, 0.3629, 0.9069], ["Al", 0.6833, 0.6796, 0.9466], ["O", 0.6367, 0.8532, 0.6491], ["Al", 0.5453, 0.7453, 0.8355], ["O", 0.213, 0.8552, 0.8501], ["O", 0.3425, 0.1618, 0.9586], ["O", 0.0725, 0.0136, 0.8436], ["N", 0.5143, 0.5464, 0.7451], ["Al", 0.1923, 0.1748, 0.8647], ["Al", 0.6649, 0.0258, 0.6672], ["O", 0.0, 0.4795, 0.9609], ["O", 0.5681, 0.3411, 0.6947], ["Al", 0.2092, 0.6984, 0.8368], ["N", 0.6613, 0.8946, 0.7527], ["O", 0.8431, 0.1756, 0.9604], ["O", 0.8498, 0.2823, 0.809], ["Al", 0.2342, 0.2458, 0.7251], ["O", 0.9759, 0.9598, 0.6535], ["O", 0.113, 0.2828, 0.6513], ["O", 0.6582, 0.3405, 0.6473], ["Al", 0.3662, 0.4457, 0.9351], ["O", 0.9897, 0.0261, 0.9571], ["N", 0.9174, 0.4809, 0.7583], ["Al", 0.4983, 0.3064, 0.8879], ["O", 0.6782, 0.9058, 0.8477], ["O", 0.4591, 0.9836, 0.9593], ["O", 0.0966, 0.2027, 0.8032], ["Al", 0.526, 0.1863, 0.6673], ["O", 0.0991, 0.7673, 0.7484], ["Al", 0.8553, 0.9445, 0.8409], ["O", 0.0002, 0.8276, 0.9162], ["O", 0.8207, 0.6531, 0.9609], ["Al", 0.3782, 0.1056, 0.7683], ["O", 0.3543, 0.6726, 0.6498], ["Zr", 0.9657, 0.6406, 0.93], ["Zr", 0.3062, 0.5237, 0.8699], ["Al", 0.2173, 0.3583, 0.7875], ["O", 0.9412, 0.63, 0.8812], ["O", 0.2116, 0.3983, 0.9585], ["O", 0.3483, 0.1394, 0.6548], ["O", 0.5402, 0.0566, 0.8506], ["Al", 0.0776, 0.039, 0.8046], ["O", 0.5125, 0.5419, 0.9594], ["Al", 0.2933, 0.8349, 0.9436], ["O", 0.6917, 0.6703, 0.9104], ["O", 0.3745, 0.7107, 0.8401], ["O", 0.3517, 0.3894, 0.7038], ["O", 0.0499, 0.536, 0.6503], ["Al", 0.0978, 0.5533, 0.774], ["O", 0.1491, 0.6979, 0.8009], ["Al", 0.668, 0.842, 0.7154], ["Zr", 0.7396, 0.3393, 0.7865], ["Zr", 0.7413, 0.3107, 0.7186], ["O", 0.991, 0.8143, 0.699], ["O", 0.9411, 0.3262, 0.6992], ["O", 0.295, 0.9592, 0.9183], ["Zr", 0.5806, 0.5299, 0.7865], ["O", 0.8383, 0.7865, 0.8583], ["O", 0.7095, 0.734, 0.6932], ["Al", 0.748, 0.8353, 0.7777], ["O", 0.1835, 0.8297, 0.6495], ["Al", 0.8187, 0.4447, 0.8801], ["O", 0.9032, 0.1189, 0.8519], ["O", 0.7024, 0.4726, 0.8076], ["Al", 0.2486, 0.7837, 0.728], ["N", 0.6558, 0.2886, 0.9611], ["O", 0.1259, 0.5351, 0.8551], ["O", 0.6613, 0.4517, 0.874], ["Al", 0.5045, 0.3912, 0.7258], ["O", 0.524, 0.0326, 0.6481], ["N", 0.1882, 0.3312, 0.8583], ["Zr", 0.7234, 0.0937, 0.8711], ["O", 0.1586, 0.6727, 0.9227], ["O", 0.6707, 0.1731, 0.7538], ["Al", 0.6927, 0.4901, 0.6698], ["Al", 0.528, 0.689, 0.6668], ["O", 0.8226, 0.1461, 0.6486], ["O", 0.8169, 0.6512, 0.6498], ["Al", 0.993, 0.4997, 0.6872], ["Al", 0.1865, 0.545, 0.9427], ["O", 0.2002, 0.3489, 0.7491], ["Zr", 0.9723, 0.1717, 0.6796], ["N", 0.2198, 0.0104, 0.7929], ["N", 0.381, 0.9343, 0.7589], ["O", 0.6302, 0.1444, 0.6922], ["Zr", 0.3886, 0.065, 0.8333], ["O", 0.3875, 0.4194, 0.7994], ["O", 0.707, 0.8465, 0.9597], ["O", 0.3131, 0.6956, 0.9626], ["O", 0.8533, 0.4309, 0.9171], ["O", 0.8888, 0.9348, 0.8025], ["Al", 0.569, 0.9897, 0.7563], ["Al", 0.8653, 0.797, 0.6733], ["Zr", 0.0119, 0.3258, 0.8355], ["O", 0.3685, 0.2004, 0.8591], ["O", 0.7688, 0.0029, 0.6954], ["O", 0.5391, 0.5407, 0.653], ["N", 0.8392, 0.5135, 0.6979], ["Zr", 0.8891, 0.6376, 0.7373], ["Al", 0.4977, 0.152, 0.9424], ["O", 0.1104, 0.1159, 0.703], ["Zr", 0.0395, 0.8443, 0.8731], ["O", 0.5473, 0.2006, 0.906]]}, "structure_after_r2scan": {"lattice_angstrom": [[9.567, 5.524, 0.0], [-9.567, 5.524, 0.0], [0.0, 0.0, 45.924]], "sites_fractional": [["Ga", 0.0021, 0.5001, 0.6108], ["Ga", 0.167, 0.8348, 0.6084], ["Ga", 0.9945, 0.9929, 0.6132], ["Ga", 0.1602, 0.3254, 0.6134], ["Ga", 0.3338, 0.6652, 0.6077], ["Ga", 0.3356, 0.1641, 0.614], ["Ga", 0.4987, 0.5027, 0.6126], ["Ga", 0.6647, 0.836, 0.61], ["Ga", 0.4995, 0.9993, 0.609], ["Ga", 0.6671, 0.3323, 0.6076], ["Ga", 0.8287, 0.6623, 0.6104], ["Ga", 0.8325, 0.1661, 0.6096], ["N", 0.1666, 0.6666, 0.596], ["N", 0.3338, 0.0017, 0.5963], ["N", 0.1656, 0.1596, 0.5994], ["N", 0.327, 0.4928, 0.5977], ["N", 0.4985, 0.8331, 0.5951], ["N", 0.4965, 0.334, 0.5979], ["N", 0.6657, 0.6685, 0.5968], ["N", 0.8346, 0.9987, 0.5968], ["N", 0.6675, 0.1663, 0.5951], ["N", 0.8361, 0.5006, 0.5966], ["N", 0.9964, 0.8298, 0.5973], ["N", 0.9995, 0.3332, 0.5971], ["Ga", 0.1665, 0.6665, 0.5538], ["Ga", 0.3339, 0.0013, 0.5542], ["Ga", 0.1668, 0.1654, 0.5559], ["Ga", 0.3322, 0.4977, 0.5549], ["Ga", 0.5003, 0.8338, 0.5535], ["Ga", 0.498, 0.3332, 0.555], ["Ga", 0.6662, 0.6668, 0.5546], ["Ga", 0.834, 0.9995, 0.5545], ["Ga", 0.6672, 0.1665, 0.5535], ["Ga", 0.8345, 0.5007, 0.5542], ["Ga", 0.9989, 0.8333, 0.5546], ["Ga", 0.0005, 0.3336, 0.5547], ["N", 0.0, 0.5, 0.5405], ["N", 0.1667, 0.8333, 0.5405], ["N", 0.0, 0.0, 0.5405], ["N", 0.1667, 0.3333, 0.5405], ["N", 0.3333, 0.6667, 0.5405], ["N", 0.3333, 0.1667, 0.5405], ["N", 0.5, 0.5, 0.5405], ["N", 0.6667, 0.8333, 0.5405], ["N", 0.5, 0.0, 0.5405], ["N", 0.6667, 0.3333, 0.5405], ["N", 0.8333, 0.6667, 0.5405], ["N", 0.8333, 0.1667, 0.5405], ["Ga", 0.0, 0.5, 0.4978], ["Ga", 0.1667, 0.8333, 0.4978], ["Ga", 0.0, 0.0, 0.4978], ["Ga", 0.1667, 0.3333, 0.4978], ["Ga", 0.3333, 0.6667, 0.4978], ["Ga", 0.3333, 0.1667, 0.4978], ["Ga", 0.5, 0.5, 0.4978], ["Ga", 0.6667, 0.8333, 0.4978], ["Ga", 0.5, 0.0, 0.4978], ["Ga", 0.6667, 0.3333, 0.4978], ["Ga", 0.8333, 0.6667, 0.4978], ["Ga", 0.8333, 0.1667, 0.4978], ["N", 0.1667, 0.6667, 0.4839], ["N", 0.3333, 1.0, 0.4839], ["N", 0.1667, 0.1667, 0.4839], ["N", 0.3333, 0.5, 0.4839], ["N", 0.5, 0.8333, 0.4839], ["N", 0.5, 0.3333, 0.4839], ["N", 0.6667, 0.6667, 0.4839], ["N", 0.8333, 1.0, 0.4839], ["N", 0.6667, 0.1667, 0.4839], ["N", 0.8333, 0.5, 0.4839], ["N", 0.0, 0.8333, 0.4839], ["N", 1.0, 0.3333, 0.4839], ["Ga", 0.1667, 0.6667, 0.4413], ["Ga", 0.3333, 1.0, 0.4413], ["Ga", 0.1667, 0.1667, 0.4413], ["Ga", 0.3333, 0.5, 0.4413], ["Ga", 0.5, 0.8333, 0.4413], ["Ga", 0.5, 0.3333, 0.4413], ["Ga", 0.6667, 0.6667, 0.4413], ["Ga", 0.8333, 1.0, 0.4413], ["Ga", 0.6667, 0.1667, 0.4413], ["Ga", 0.8333, 0.5, 0.4413], ["Ga", 0.0, 0.8333, 0.4413], ["Ga", 1.0, 0.3333, 0.4413], ["N", 0.0, 0.5, 0.4274], ["N", 0.1667, 0.8333, 0.4274], ["N", 0.0, 0.0, 0.4274], ["N", 0.1667, 0.3333, 0.4274], ["N", 0.3333, 0.6667, 0.4274], ["N", 0.3333, 0.1667, 0.4274], ["N", 0.5, 0.5, 0.4274], ["N", 0.6667, 0.8333, 0.4274], ["N", 0.5, 0.0, 0.4274], ["N", 0.6667, 0.3333, 0.4274], ["N", 0.8333, 0.6667, 0.4274], ["N", 0.8333, 0.1667, 0.4274], ["Ga", 0.0, 0.5, 0.3847], ["Ga", 0.1667, 0.8333, 0.3847], ["Ga", 0.0, 0.0, 0.3847], ["Ga", 0.1667, 0.3333, 0.3847], ["Ga", 0.3333, 0.6667, 0.3847], ["Ga", 0.3333, 0.1667, 0.3847], ["Ga", 0.5, 0.5, 0.3847], ["Ga", 0.6667, 0.8333, 0.3847], ["Ga", 0.5, 0.0, 0.3847], ["Ga", 0.6667, 0.3333, 0.3847], ["Ga", 0.8333, 0.6667, 0.3847], ["Ga", 0.8333, 0.1667, 0.3847], ["N", 0.1667, 0.6667, 0.3708], ["N", 0.3333, 1.0, 0.3708], ["N", 0.1667, 0.1667, 0.3708], ["N", 0.3333, 0.5, 0.3708], ["N", 0.5, 0.8333, 0.3708], ["N", 0.5, 0.3333, 0.3708], ["N", 0.6667, 0.6667, 0.3708], ["N", 0.8333, 1.0, 0.3708], ["N", 0.6667, 0.1667, 0.3708], ["N", 0.8333, 0.5, 0.3708], ["N", 0.0, 0.8333, 0.3708], ["N", 1.0, 0.3333, 0.3708], ["H", 0.3333, 1.0, 0.3486], ["H", 0.1667, 0.1667, 0.3486], ["H", 0.3333, 0.5, 0.3486], ["H", 0.5, 0.8333, 0.3486], ["H", 0.6667, 0.6667, 0.3486], ["H", 0.6667, 0.1667, 0.3486], ["H", 0.8333, 0.5, 0.3486], ["H", 0.0, 0.8333, 0.3486], ["H", 1.0, 0.3333, 0.3486], ["Ga", 0.0019, 0.4994, 0.0019], ["Ga", 0.1641, 0.8347, 0.0027], ["Ga", 0.9987, 0.0039, 0.9983], ["Ga", 0.1726, 0.34, 0.9983], ["Ga", 0.3356, 0.6724, 0.0018], ["Ga", 0.3371, 0.1677, 0.9994], ["Ga", 0.5012, 0.5038, 0.0003], ["Ga", 0.6707, 0.8359, 0.0004], ["Ga", 0.5008, 0.0009, 0.9994], ["Ga", 0.6631, 0.3282, 0.999], ["Ga", 0.8358, 0.6645, 0.001], ["Ga", 0.8333, 0.1686, 0.0016], ["N", 0.1653, 0.6675, 0.0154], ["N", 0.3342, 0.0013, 0.0147], ["N", 0.1688, 0.17, 0.0119], ["N", 0.336, 0.5047, 0.0143], ["N", 0.505, 0.8363, 0.0138], ["N", 0.4996, 0.3365, 0.0136], ["N", 0.6692, 0.6683, 0.0139], ["N", 0.8354, 0.0026, 0.014], ["N", 0.6658, 0.1621, 0.0155], ["N", 0.8335, 0.4973, 0.0142], ["N", 0.9972, 0.8375, 0.014], ["N", 0.0046, 0.3334, 0.0141], ["Ga", 0.1662, 0.6666, 0.0573], ["Ga", 0.3343, 0.0009, 0.0567], ["Ga", 0.1671, 0.1673, 0.0555], ["Ga", 0.3336, 0.5002, 0.0566], ["Ga", 0.5012, 0.8347, 0.0564], ["Ga", 0.5001, 0.3336, 0.0561], ["Ga", 0.6668, 0.6668, 0.0565], ["Ga", 0.8339, 0.0005, 0.0565], ["Ga", 0.6661, 0.1657, 0.0569], ["Ga", 0.8328, 0.499, 0.0565], ["Ga", 0.9992, 0.8343, 0.0565], ["Ga", 0.0011, 0.3332, 0.0566], ["N", 0.0, 0.5, 0.0705], ["N", 0.1667, 0.8333, 0.0705], ["N", 0.0, 0.0, 0.0705], ["N", 0.1667, 0.3333, 0.0705], ["N", 0.3333, 0.6667, 0.0705], ["N", 0.3333, 0.1667, 0.0705], ["N", 0.5, 0.5, 0.0705], ["N", 0.6667, 0.8333, 0.0705], ["N", 0.5, 0.0, 0.0705], ["N", 0.6667, 0.3333, 0.0705], ["N", 0.8333, 0.6667, 0.0705], ["N", 0.8333, 0.1667, 0.0705], ["Ga", 0.0, 0.5, 0.1131], ["Ga", 0.1667, 0.8333, 0.1131], ["Ga", 0.0, 0.0, 0.1131], ["Ga", 0.1667, 0.3333, 0.1131], ["Ga", 0.3333, 0.6667, 0.1131], ["Ga", 0.3333, 0.1667, 0.1131], ["Ga", 0.5, 0.5, 0.1131], ["Ga", 0.6667, 0.8333, 0.1131], ["Ga", 0.5, 0.0, 0.1131], ["Ga", 0.6667, 0.3333, 0.1131], ["Ga", 0.8333, 0.6667, 0.1131], ["Ga", 0.8333, 0.1667, 0.1131], ["N", 0.1667, 0.6667, 0.127], ["N", 0.3333, 1.0, 0.127], ["N", 0.1667, 0.1667, 0.127], ["N", 0.3333, 0.5, 0.127], ["N", 0.5, 0.8333, 0.127], ["N", 0.5, 0.3333, 0.127], ["N", 0.6667, 0.6667, 0.127], ["N", 0.8333, 1.0, 0.127], ["N", 0.6667, 0.1667, 0.127], ["N", 0.8333, 0.5, 0.127], ["N", 0.0, 0.8333, 0.127], ["N", 1.0, 0.3333, 0.127], ["Ga", 0.1667, 0.6667, 0.1697], ["Ga", 0.3333, 1.0, 0.1697], ["Ga", 0.1667, 0.1667, 0.1697], ["Ga", 0.3333, 0.5, 0.1697], ["Ga", 0.5, 0.8333, 0.1697], ["Ga", 0.5, 0.3333, 0.1697], ["Ga", 0.6667, 0.6667, 0.1697], ["Ga", 0.8333, 1.0, 0.1697], ["Ga", 0.6667, 0.1667, 0.1697], ["Ga", 0.8333, 0.5, 0.1697], ["Ga", 0.0, 0.8333, 0.1697], ["Ga", 1.0, 0.3333, 0.1697], ["N", 0.0, 0.5, 0.1836], ["N", 0.1667, 0.8333, 0.1836], ["N", 0.0, 0.0, 0.1836], ["N", 0.1667, 0.3333, 0.1836], ["N", 0.3333, 0.6667, 0.1836], ["N", 0.3333, 0.1667, 0.1836], ["N", 0.5, 0.5, 0.1836], ["N", 0.6667, 0.8333, 0.1836], ["N", 0.5, 0.0, 0.1836], ["N", 0.6667, 0.3333, 0.1836], ["N", 0.8333, 0.6667, 0.1836], ["N", 0.8333, 0.1667, 0.1836], ["Ga", 0.0, 0.5, 0.2262], ["Ga", 0.1667, 0.8333, 0.2262], ["Ga", 0.0, 0.0, 0.2262], ["Ga", 0.1667, 0.3333, 0.2262], ["Ga", 0.3333, 0.6667, 0.2262], ["Ga", 0.3333, 0.1667, 0.2262], ["Ga", 0.5, 0.5, 0.2262], ["Ga", 0.6667, 0.8333, 0.2262], ["Ga", 0.5, 0.0, 0.2262], ["Ga", 0.6667, 0.3333, 0.2262], ["Ga", 0.8333, 0.6667, 0.2262], ["Ga", 0.8333, 0.1667, 0.2262], ["N", 0.1667, 0.6667, 0.2402], ["N", 0.3333, 1.0, 0.2402], ["N", 0.1667, 0.1667, 0.2402], ["N", 0.3333, 0.5, 0.2402], ["N", 0.5, 0.8333, 0.2402], ["N", 0.5, 0.3333, 0.2402], ["N", 0.6667, 0.6667, 0.2402], ["N", 0.8333, 1.0, 0.2402], ["N", 0.6667, 0.1667, 0.2402], ["N", 0.8333, 0.5, 0.2402], ["N", 0.0, 0.8333, 0.2402], ["N", 1.0, 0.3333, 0.2402], ["H", 0.3333, 1.0, 0.2624], ["H", 0.1667, 0.1667, 0.2624], ["H", 0.3333, 0.5, 0.2624], ["H", 0.5, 0.8333, 0.2624], ["H", 0.6667, 0.6667, 0.2624], ["H", 0.6667, 0.1667, 0.2624], ["H", 0.8333, 0.5, 0.2624], ["H", 0.0, 0.8333, 0.2624], ["H", 1.0, 0.3333, 0.2624], ["Al", 0.1999, 0.6945, 0.6618], ["O", 0.4905, 0.7219, 0.7012], ["Zr", 0.1646, 0.0081, 0.9341], ["O", 0.6158, 0.7077, 0.8037], ["Zr", 0.1804, 0.9699, 0.682], ["O", 0.1317, 0.0592, 0.8951], ["O", 0.7683, 0.0351, 0.9093], ["O", 0.5033, 0.1687, 0.7973], ["O", 0.5263, 0.6025, 0.8597], ["O", 0.1367, 0.4423, 0.7989], ["O", 0.1462, 0.8276, 0.9628], ["O", 0.2957, 0.9139, 0.7021], ["Al", 0.2049, 0.8382, 0.7792], ["O", 0.3012, 0.5318, 0.9141], ["O", 0.3672, 0.2031, 0.741], ["Al", 0.8291, 0.0148, 0.9432], ["Zr", 0.3652, 0.5416, 0.7285], ["Al", 0.8204, 0.3158, 0.9473], ["O", 0.6557, 0.3944, 0.7478], ["Al", 0.6846, 0.6223, 0.8748], ["O", 0.1654, 0.6367, 0.6981], ["O", 0.7968, 0.7001, 0.7647], ["O", 0.8393, 0.3016, 0.8652], ["O", 0.2501, 0.6251, 0.7492], ["O", 0.4007, 0.3518, 0.9081], ["Al", 0.6848, 0.6752, 0.9464], ["O", 0.6308, 0.8483, 0.6496], ["Al", 0.5456, 0.7368, 0.8354], ["O", 0.2111, 0.8442, 0.8499], ["O", 0.3414, 0.1556, 0.9588], ["O", 0.0735, 0.0049, 0.8434], ["N", 0.5167, 0.5324, 0.7465], ["Al", 0.1928, 0.1672, 0.8644], ["Al", 0.6646, 0.0203, 0.6678], ["O", 0.0001, 0.4761, 0.9607], ["O", 0.575, 0.3378, 0.6946], ["Al", 0.2094, 0.6895, 0.8364], ["N", 0.6607, 0.88, 0.7528], ["O", 0.844, 0.171, 0.9603], ["O", 0.8489, 0.2644, 0.8088], ["Al", 0.2359, 0.2366, 0.7259], ["O", 0.9709, 0.9538, 0.6542], ["O", 0.1114, 0.2768, 0.6515], ["O", 0.6641, 0.3349, 0.6473], ["Al", 0.3675, 0.439, 0.9351], ["O", 0.9916, 0.0215, 0.957], ["N", 0.9181, 0.4706, 0.7589], ["Al", 0.4988, 0.2979, 0.8878], ["O", 0.6784, 0.8978, 0.8474], ["O", 0.4607, 0.9782, 0.9597], ["O", 0.0987, 0.1927, 0.8035], ["Al", 0.5296, 0.1826, 0.6676], ["O", 0.1014, 0.7579, 0.748], ["Al", 0.8555, 0.9365, 0.8407], ["O", 0.006, 0.8209, 0.9158], ["O", 0.8227, 0.6491, 0.9606], ["Al", 0.3801, 0.0936, 0.7682], ["O", 0.3417, 0.681, 0.6486], ["Zr", 0.967, 0.6327, 0.9295], ["Zr", 0.3052, 0.5176, 0.8696], ["Al", 0.2203, 0.3485, 0.7882], ["O", 0.9401, 0.6216, 0.881], ["O", 0.2134, 0.394, 0.9587], ["O", 0.353, 0.1384, 0.6547], ["O", 0.5395, 0.0467, 0.8503], ["Al", 0.078, 0.0285, 0.8043], ["O", 0.514, 0.5384, 0.9594], ["Al", 0.2954, 0.8303, 0.9437], ["O", 0.6941, 0.6662, 0.9103], ["O", 0.375, 0.703, 0.8391], ["O", 0.3552, 0.3792, 0.7046], ["O", 0.0442, 0.5324, 0.6506], ["Al", 0.0998, 0.5417, 0.7739], ["O", 0.1501, 0.687, 0.8004], ["Al", 0.6733, 0.8301, 0.7156], ["Zr", 0.7411, 0.3262, 0.7871], ["Zr", 0.7458, 0.2987, 0.7201], ["O", 0.0082, 0.8066, 0.6974], ["O", 0.9452, 0.3133, 0.7001], ["O", 0.302, 0.9588, 0.9189], ["Zr", 0.5834, 0.5176, 0.7879], ["O", 0.8377, 0.7785, 0.8582], ["O", 0.7413, 0.7299, 0.701], ["Al", 0.7482, 0.8219, 0.778], ["O", 0.1762, 0.83, 0.6485], ["Al", 0.8177, 0.4363, 0.8797], ["O", 0.9043, 0.1101, 0.8523], ["O", 0.704, 0.4579, 0.8088], ["Al", 0.2523, 0.774, 0.7281], ["N", 0.654, 0.2823, 0.9607], ["O", 0.1262, 0.5272, 0.855], ["O", 0.6607, 0.4452, 0.8741], ["Al", 0.5071, 0.3797, 0.7263], ["O", 0.5262, 0.0307, 0.6481], ["N", 0.1892, 0.3246, 0.8585], ["Zr", 0.7231, 0.0856, 0.8708], ["O", 0.1614, 0.6683, 0.9225], ["O", 0.6734, 0.1584, 0.7545], ["Al", 0.7144, 0.4786, 0.6719], ["Al", 0.4961, 0.6863, 0.6638], ["O", 0.8218, 0.1401, 0.649], ["O", 0.8073, 0.641, 0.651], ["Al", 0.9995, 0.486, 0.6882], ["Al", 0.1896, 0.5406, 0.9424], ["O", 0.2039, 0.3404, 0.7498], ["Zr", 0.972, 0.1578, 0.6797], ["N", 0.2206, 0.0001, 0.7926], ["N", 0.3815, 0.9221, 0.7588], ["O", 0.6306, 0.1372, 0.6927], ["Zr", 0.3885, 0.0564, 0.8331], ["O", 0.3896, 0.4073, 0.8005], ["O", 0.7089, 0.8425, 0.9597], ["O", 0.314, 0.6905, 0.9627], ["O", 0.8542, 0.4229, 0.9166], ["O", 0.8891, 0.9256, 0.8024], ["Al", 0.5691, 0.9751, 0.7566], ["Al", 0.8716, 0.7894, 0.6751], ["Zr", 0.0125, 0.3167, 0.8356], ["O", 0.3691, 0.1924, 0.8592], ["O", 0.768, 0.9927, 0.6953], ["O", 0.511, 0.5464, 0.6511], ["N", 0.8483, 0.5011, 0.699], ["Zr", 0.8918, 0.6292, 0.7379], ["Al", 0.4958, 0.1439, 0.9417], ["O", 0.1113, 0.1071, 0.7036], ["Zr", 0.039, 0.8359, 0.8725], ["O", 0.5515, 0.1939, 0.9055]]}, "definitions": "The barrier for holes is the channel's valence edge less the insulator's, and that for electrons is the insulator's conduction edge less the channel's. By our own rule, the glass's valence edge passes over one filled level for every 20 anions, which in oxides usually puts it 0.2 to 0.7 eV under the highest, and with nitrogen can put it further. Its conduction edge passes over up to as many empty levels that are spread over fewer than ten atoms.", "run_times": ["r²SCAN and HSE06 on the channel's crystal (4 atoms): 11 s on 16 vCPUs (Intel Xeon).", "melt, quench and vibrations of the glass with PET-MAD, 6 runs (113 atoms): 2,261 to 6,283 s each on 4 vCPUs (AMD EPYC).", "r²SCAN relaxation of the glass in the DFT code, 6 runs (113 atoms): 131 to 214 s each on 16 vCPUs (AMD EPYC, Intel Xeon).", "levels of the glass in the DFT code, once with HSE06 and twice with dielectric-dependent PBE0, 6 runs (113 atoms): 205 to 274 s each on 16 vCPUs (Intel Xeon).", "melt and quench of the insulator on the channel with PET-MAD, 10 runs (295 atoms): 807 to 1,757 s each on 16 vCPUs (AMD EPYC, Intel Xeon).", "r²SCAN relaxation of the stack in the DFT code, 10 runs (385 atoms): 275 to 1,203 s each on 16 vCPUs (AMD EPYC, Intel Xeon)."]}